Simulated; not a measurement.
{"formula": "Fe2TiSi", "space_group": "Fm-3m", "property": "point defect", "of": {"defect": "interstitial H"}, "method": {"name": "r²SCAN supercell at one k-point, searched from several starting structures in PBEsol, corrected for its size, and set against HSE06's band edges", "program": "VASP 6.6.1, with our DFT code for the band edges and the permittivity, and pydefect 0.10.1 for the correction", "known_error": "Hydrogen's levels were 0.07 eV from measured ones on average in eight semiconductors; formation energies were 0.5 eV off for Schottky and Frenkel pairs, nearly all in halides, and a like calculation of neutral oxygen vacancies was 0.8 eV off."}, "notes": ["Charges from +1 to −1 were calculated, in a supercell of 64 atoms whose images lie 9.8 Å apart. There, at one mean-value k-point, away from Γ, VASP relaxed eleven defect structures with PBEsol, and then, with r²SCAN, the best at each charge that the defect held. A relaxation stops, often at its first step in the second functional, once it is predicted to gain under 4 meV more in the first or 8 meV in the second, and that gain is counted. One that runs out of steps may have up to 50 meV left. The size correction (after Kumagai and Oba) uses a static permittivity of 49.", "This method can miss carriers that trap themselves on low-spin Co in its oxides, so it may miss one on Fe here, and a shallow level may in truth be deep.", "H₂ is taken as no richer than at 1000 K and 1 bar, and all else is at 0 K.", "Only its likeliest places were calculated, so a lower one may have been missed. Only the nearest neighbours are listed, so longer bonds may be left out. HSE06 may make the gap of a non-magnetic compound of Fe far too wide, as it does pyrite's by over 1 eV, so levels may lie nearer one edge or both than is given. The edges' error also passes into the formation energies of charged states, and of those with a shallow or localised carrier.", "The remaining notes are on the crystal's structure and ground state.", "In an intermetallic compound, boride, carbide or silicide of a transition metal, the gap in r²SCAN can be too wide as well as too narrow."], "values": {"host_band_gap_eV": 1.93, "stable_charges": [1, 0], "transition_levels": [{"charges": "+1/0", "above_valence_band_eV": 1.92, "below_conduction_band_eV": 0.01, "kind": "shallow donor"}], "formation_energy_with_fermi_level_at_valence_band_top_eV": {"+1": 1.09, "0": 3.02}, "formation_energy_with_fermi_level_in_mid_gap_eV": 2.06, "growth_for_these_energies": {"favours_the_defect": "most", "chemical_potentials_from_elements_at_0_K_eV": {"H": -0.71}, "in_equilibrium_with": ["H₂ gas at 1000 K and 1 bar"]}}, "structure": {"cell": {"a": 5.644}, "sites": [["Fe", "8c", 0.25, 0.25, 0.25], ["Ti", "4a", 0, 0, 0], ["Si", "4b", 0.5, 0.5, 0.5]], "relaxed_in": "r²SCAN", "starting_structure": "a calculated one from the Materials Cloud three-dimensional crystals database, as copied in the data set Massive Atomic Diversity"}, "ground_state": {"method": "r²SCAN", "program": "our DFT code", "energy_above_hull_meV_per_atom": 0, "magnetic_order": "none"}, "notes_on_the_results": {"notes": ["Aligned by the mean electrostatic potential, HSE06's valence-band top lies 0.52 eV below r²SCAN's, and its conduction-band bottom 0.64 eV above r²SCAN's, whose gap is 0.77 eV with the supercell's settings. Unless it is said below, a deep level stays put while those edges move, so its depth changes by that edge's shift.", "The level (+1/0) is shallow: no deeper state of its electron was found by a search that began in PBEsol, and a hydrogen-like model with a calculated band mass of 1.3 free-electron masses binds it by under 0.01 eV.", "At a charge of +1, it has 2 Fe at 1.55 Å and 1 Si at 1.77 Å."]}, "run_times": {"this_property": ["Our DFT code, r²SCAN single point (4 atoms, 6×6×6 k-mesh): 4 s on 4 vCPUs (AMD EPYC).", "Our DFT code, HSE06 single point with band energies (4 atoms, 7×7×7 k-mesh, bands at 1 k-point): 14 s on 16 vCPUs (AMD EPYC).", "Our DFT code, r²SCAN single point with band energies (4 atoms, 432 k-points, bands at 4 k-points): 4 s on 4 vCPUs (AMD EPYC).", "Our DFT code, r²SCAN DFPT Γ-point phonons, permittivity and Born charges with their ground state (4 atoms, 8×8×8 k-mesh, further k-points of its own for the field's response): 17 s on 4 vCPUs (AMD EPYC).", "pydefect, finite-size charge corrections, 11 runs: 2 to 3 s each on 4 vCPUs (AMD EPYC), summing to 23 s.", "Its runs, timed or not, include those on the perfect crystal, and any on an element, but not those behind its hull of competing phases."]}}